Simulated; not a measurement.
{"material": "amorphous Si₈₉Al₁₁ oxynitride with 82% N", "family": "silicate glasses and oxynitrides", "design": {"base": "Si", "second": "Al", "second_percent": 11, "third": null, "third_percent": 0, "fourth": null, "fourth_percent": 0, "nitrogen": 82}, "nominal_atomic_percent": {"Al": 4.62, "N": 47.54, "O": 10.44, "Si": 37.4}, "method": "One cell of this glass, which learned potentials quenched from the melt and DFT then relaxed. One cell's values scatter about the glass's. Springs kept the hot anions from pairing. So fast a quench leaves more disorder than a real glass has, and the composition may really crystallise or unmix. VASP then calculated the cells in r²SCAN+rVV10 at one k-point, without spin. A cell counts as relaxed if no force is over 0.15 eV/Å. A learned potential proposes how the ions follow a strain or a field, and directions in which it slides are pinned. That can leave one cell's modulus a fifth too high. The moduli are Voigt's averages, an upper bound. Neighbours are counted within 1.32 times the cation's usual distance to its three nearest anions, and their means are over the cations. The mean bond length averages each kind of bond's median. The formation energy is from the elements' crystals and molecules, whose runs had their own cutoff and k-meshes, with no correction. The electrons' responses are plain r²SCAN's. The spectrum is of independent electrons on a finer mesh, with the empty bands raised by HSE06's shift. Tauc's line is fitted where α is 30,000 to 200,000 per cm, and no gap is given where it ends well below the cells' lowest transitions. The index is at 633 nm, from ε∞ in a finite field, with that spectrum's dispersion.", "check_against_measurements": {"summary": "Against measurements on dense films and bulk glasses of oxides and oxynitrides, this method's mean error, and its root-mean-square error in a change, were: density 1% low and 5% (45 cases); Young's modulus 18% low and 21% (29 cases); index 1% high and 3% (34 cases); dielectric constant κ 3% low and 37% (76 cases); Tauc gap 13% low and 23% (31 cases, and 1 with no value). Over amorphous materials of all sorts, they were 1% high and 2% for 50 bond lengths, and 1% high and 13% for 53 coordination numbers. No formation energy or thermal conductivity was compared.", "properties": {"density": {"bar": "met", "least_change_taken_as_resolved": "12%"}, "Young's modulus": {"bar": "missed, with an error in a change of 21% (23% among films), against a bar of 11% and 64% for predicting no change", "least_change_taken_as_resolved": "26%"}, "refractive index": {"bar": "missed, with an error in a change of 4.1% among films, against a bar of 3.5% and 19% for predicting no change", "least_change_taken_as_resolved": "7%"}, "dielectric constant κ": {"bar": "missed, with an error in a change of 37% (45% among films), against a bar of 15% and 90% for predicting no change", "least_change_taken_as_resolved": "57%"}, "Tauc gap": {"bar": "missed, with an error in a change of 23%, against a bar of 9% and 39% for predicting no change", "least_change_taken_as_resolved": "26%"}, "mean bond length": {"bar": "missed, with an error in a change of 2.7% among films, against a bar of 2% and 22% for predicting no change", "least_change_taken_as_resolved": "4%"}, "mean coordination number": {"bar": "missed, with an error in a change of 13% (15% among films), against a bar of 10% and 69% for predicting no change", "least_change_taken_as_resolved": "17%"}}}, "atoms_in_the_cell": {"Al": 5, "N": 49, "O": 10, "Si": 38}, "density_g_per_cm3": 3.016, "youngs_modulus_gpa": 230.383, "mean_coordination": 4.07, "mean_bond_length_angstrom": 1.746, "formation_energy_ev_per_atom": -1.378, "static_dielectric_constant": 8.868, "refractive_index": 1.976, "tauc_gap_ev": 4.787, "bulk_modulus_gpa": 152.689, "shear_modulus_gpa": 92.262, "electronic_dielectric_constant": 3.803, "hse06_gap_between_levels_at_gamma_ev": 4.564, "failures": [], "structure_from_the_learned_potential": {"cubic_cell_side_angstrom": 10.424, "positions_angstrom": {"Al": [[8.422, 0.352, 4.098], [6.541, 6.167, 6.419], [0.035, 8.404, 8.814], [9.588, 5.308, 6.239], [0.761, 8.195, 3.422]], "N": [[0.09, 8.248, 0.438], [0.318, 10.241, 9.126], [3.398, 8.293, 7.078], [5.768, 6.745, 0.761], [8.337, 6.63, 6.035], [6.987, 6.601, 8.492], [4.222, 6.554, 8.93], [3.32, 8.222, 0.365], [8.553, 10.378, 0.257], [5.938, 2.456, 6.98], [6.655, 4.595, 5.331], [10.344, 4.121, 1.813], [7.276, 6.045, 3.174], [0.952, 0.86, 1.297], [4.2, 9.667, 8.88], [5.089, 7.771, 2.876], [9.864, 6.878, 2.83], [8.351, 1.357, 8.214], [9.65, 3.45, 6.576], [4.926, 3.879, 9.432], [5.751, 9.541, 0.792], [1.663, 5.104, 3.246], [4.34, 5.26, 2.657], [9.46, 4.769, 4.453], [2.239, 0.709, 3.783], [6.131, 1.371, 9.838], [9.895, 6.028, 8.168], [3.437, 6.785, 4.78], [1.694, 2.745, 5.517], [8.022, 8.253, 1.823], [9.288, 9.022, 7.391], [10.13, 3.376, 9.386], [8.133, 2.699, 0.632], [7.357, 0.652, 2.59], [1.541, 8.715, 5.02], [5.58, 2.938, 1.733], [4.965, 4.76, 7.083], [8.391, 8.852, 4.513], [7.724, 4.129, 8.47], [2.079, 3.323, 0.268], [2.162, 4.75, 8.378], [0.271, 1.023, 6.646], [2.758, 2.87, 2.509], [4.354, 2.991, 4.48], [3.103, 0.472, 6.403], [8.804, 5.727, 0.247], [1.678, 7.5, 8.998], [9.949, 1.512, 4.01], [3.821, 1.321, 0.324]], "O": [[2.095, 2.152, 8.325], [5.867, 7.558, 5.589], [7.819, 0.92, 5.635], [2.134, 7.517, 2.449], [5.843, 10.213, 6.944], [1.309, 6.442, 6.495], [4.207, 9.444, 4.686], [10.42, 9.633, 2.857], [7.66, 3.263, 3.274], [1.694, 5.802, 0.66]], "Si": [[6.866, 1.051, 6.885], [9.258, 7.217, 1.153], [7.191, 2.307, 2.091], [6.064, 3.73, 8.112], [9.028, 3.063, 8.066], [1.885, 1.567, 6.836], [4.739, 7.915, 4.535], [10.383, 5.197, 3.168], [7.381, 9.793, 1.429], [5.763, 6.25, 2.397], [7.848, 1.353, 9.962], [4.231, 9.83, 7.19], [10.388, 2.313, 5.483], [4.811, 8.193, 1.23], [9.327, 3.964, 0.474], [2.717, 2.343, 4.219], [4.909, 0.128, 10.131], [3.363, 8.104, 8.898], [1.826, 7.428, 0.583], [9.783, 0.21, 7.787], [8.63, 8.237, 6.066], [5.047, 2.555, 0.135], [10.335, 10.18, 0.339], [3.87, 4.965, 8.441], [4.394, 3.547, 2.81], [8.395, 5.727, 8.964], [2.678, 10.007, 4.951], [1.16, 6.103, 8.133], [0.656, 0.682, 3.04], [8.228, 7.527, 3.385], [5.368, 3.606, 5.757], [1.625, 4.363, 1.574], [2.405, 7.54, 5.919], [5.753, 6.508, 9.572], [1.434, 3.386, 9.152], [2.946, 6.178, 3.291], [2.381, 1.841, 1.046], [7.782, 4.645, 4.105]]}}, "structure_relaxed_by_dft": {"cubic_cell_side_angstrom": 10.41, "positions_angstrom": {"Al": [[8.405, 0.356, 4.094], [6.554, 6.158, 6.415], [0.038, 8.411, 8.821], [9.587, 5.301, 6.227], [0.759, 8.192, 3.404]], "N": [[0.083, 8.237, 0.442], [0.32, 10.238, 9.132], [3.372, 8.292, 7.074], [5.763, 6.734, 0.741], [8.353, 6.637, 5.96], [6.985, 6.578, 8.435], [4.219, 6.546, 8.91], [3.306, 8.212, 0.365], [8.534, 10.352, 0.258], [5.929, 2.445, 6.975], [6.671, 4.584, 5.349], [10.335, 4.116, 1.808], [7.271, 6.022, 3.167], [0.942, 0.881, 1.295], [4.193, 9.651, 8.867], [5.099, 7.758, 2.869], [9.852, 6.867, 2.843], [8.33, 1.347, 8.205], [9.607, 3.445, 6.566], [4.888, 3.861, 9.421], [5.75, 9.515, 0.781], [1.67, 5.099, 3.242], [4.339, 5.256, 2.646], [9.454, 4.735, 4.449], [2.24, 0.726, 3.76], [6.116, 1.368, 9.833], [9.865, 5.99, 8.124], [3.438, 6.782, 4.774], [1.68, 2.739, 5.508], [8.015, 8.239, 1.841], [9.272, 9.009, 7.4], [10.12, 3.363, 9.381], [8.123, 2.682, 0.642], [7.332, 0.646, 2.59], [1.537, 8.712, 4.998], [5.57, 2.934, 1.727], [4.954, 4.744, 7.077], [8.39, 8.87, 4.506], [7.7, 4.102, 8.488], [2.092, 3.323, 0.264], [2.151, 4.748, 8.354], [0.266, 1.024, 6.646], [2.755, 2.884, 2.506], [4.353, 2.998, 4.476], [3.109, 0.484, 6.379], [8.795, 5.718, 0.244], [1.663, 7.479, 8.996], [9.928, 1.511, 4.003], [3.812, 1.306, 0.333]], "O": [[2.101, 2.151, 8.31], [5.866, 7.545, 5.591], [7.815, 0.928, 5.633], [2.129, 7.505, 2.444], [5.844, 10.185, 6.938], [1.299, 6.44, 6.472], [4.203, 9.433, 4.666], [0.007, 9.626, 2.824], [7.628, 3.248, 3.285], [1.703, 5.787, 0.656]], "Si": [[6.86, 1.048, 6.882], [9.241, 7.205, 1.164], [7.176, 2.296, 2.093], [6.044, 3.709, 8.121], [9.013, 3.057, 8.06], [1.883, 1.566, 6.821], [4.743, 7.903, 4.525], [10.377, 5.177, 3.171], [7.365, 9.768, 1.434], [5.769, 6.236, 2.374], [7.831, 1.343, 9.953], [4.222, 9.82, 7.182], [10.354, 2.314, 5.478], [4.798, 8.179, 1.225], [9.315, 3.945, 0.478], [2.719, 2.354, 4.221], [4.897, 0.122, 10.121], [3.353, 8.089, 8.882], [1.813, 7.412, 0.569], [9.771, 0.215, 7.791], [8.634, 8.247, 6.051], [5.024, 2.549, 0.137], [10.311, 10.166, 0.358], [3.858, 4.958, 8.427], [4.395, 3.549, 2.807], [8.381, 5.704, 8.949], [2.676, 10.006, 4.926], [1.144, 6.092, 8.106], [0.65, 0.697, 3.03], [8.214, 7.509, 3.416], [5.372, 3.605, 5.756], [1.635, 4.351, 1.577], [2.399, 7.538, 5.9], [5.756, 6.542, 9.531], [1.438, 3.385, 9.139], [2.95, 6.174, 3.283], [2.375, 1.84, 1.044], [7.779, 4.631, 4.106]]}}, "run_times": ["melt and quench on the learned potential PET-MAD-S 1.6 (with VASP's single points, to correct its pressure), 6 runs (98 to 102 atoms): 3,548 to 6,134 s each on 4 vCPUs (AMD EPYC, Intel Xeon).", "r²SCAN+rVV10 relaxation in VASP, 6 runs (98 to 102 atoms): 244 to 397 s each on 16 vCPUs (AMD EPYC, Intel Xeon).", "r²SCAN response to a field in VASP, 4 runs (98 to 102 atoms): 904 to 1,037 s each on 16 vCPUs (AMD EPYC).", "r²SCAN+rVV10 force constants in VASP, 4 runs (98 to 102 atoms): 376 to 554 s each on 16 vCPUs (AMD EPYC).", "r²SCAN+rVV10 elastic constants in VASP, 6 runs (98 to 102 atoms): 556 to 1,007 s each on 16 vCPUs (AMD EPYC, Intel Xeon).", "HSE06 levels in VASP, 4 runs (98 to 102 atoms): 55 to 173 s each on 16 vCPUs (AMD EPYC, Intel Xeon).", "r²SCAN optical spectrum in VASP, 4 runs (98 to 102 atoms): 317 to 575 s each on 16 vCPUs (AMD EPYC)."]}